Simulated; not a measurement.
{"formula": "La2Pd3Ge4Si", "space_group": "P-4m2", "property": "orbital make-up of the electronic states", "method": {"name": "r²SCAN, with Löwdin's projections of the states", "program": "our DFT code", "known_error": "In our tests on 61 crystals, our DFT code and VASP agreed within 0.05 eV on a centre and 1 point on a share nine times in ten, but another choice of orbitals often changes a share by 10 to 60% of itself, and typically moves a centre by 0.1 eV, or by 0.3 for an early metal's d and 0.7 for a metal's p."}, "notes": ["Our DFT code projects the states on free atoms' orbitals, made orthogonal by Löwdin's method, and our own script averages over energy, so counts and shares are approximate.", "A shell's centre is the mean energy of the middle 80% of its filled states, over all its element's atoms, and its marks are the means around their 10% and 90% points. Its count includes its share of the bonds, so a formally empty shell has one too.", "Energies are from the Fermi level, and states are counted down to −12 eV, or −17 for La 5d, Ge 4s, Ge 4p and Si 3p. A shell may have gaps between its marks, so its centre is a mean and needn't be a level. Weight in a distant band can pull a mark far out, and the centre too.", "Densities of states are of both spins, and are converged to about 5%, except beside narrow peaks and in dips. Those at the Fermi level are averaged over about 0.1 eV, so beside a steep edge they take in its tail.", "The rest of the states lies in shells that aren't named, such as most elements' outer s, or in no orbital, as between the atoms. Most metals' empty p shells aren't projected on, so their neighbours' counts and shares take in part of that weight.", "The d shell of La is wide enough to take in part of the neighbours' states, so its weight in the filled states and at the Fermi level can be too high.", "The f shell of La is empty in the free atom, so its count is mixed in from other states, and its weight in the filled states and at the Fermi level depends much on the projection."], "structure": {"cell": {"a": 4.389, "c": 10.132}, "sites": [["La", "2g", 0, 0.5, 0.2523], ["Pd", "1a", 0, 0, 0], ["Pd", "2g", 0, 0.5, 0.624], ["Ge", "1c", 0.5, 0.5, 0.5], ["Ge", "1d", 0, 0, 0.5], ["Ge", "2g", 0, 0.5, 0.8676], ["Si", "1b", 0.5, 0.5, 0]], "relaxed_in": "r²SCAN", "starting_structure": "a calculated one from the Alexandria database"}, "values": {"filled_shells": {"La 5d": {"electrons_per_atom": 2.1, "centre_eV": -2.65, "lower_mark_eV": -8.2, "upper_mark_eV": -0.4}, "La 4f": {"electrons_per_atom": 0.2, "centre_eV": -1.9, "lower_mark_eV": -5.5, "upper_mark_eV": -0.2}, "Pd 4d": {"electrons_per_atom": 9.2, "centre_eV": -3.75, "lower_mark_eV": -5.3, "upper_mark_eV": -2.1}, "Ge 4s": {"electrons_per_atom": 1.4, "centre_eV": -8.81, "lower_mark_eV": -10.9, "upper_mark_eV": -2.5}, "Ge 4p": {"electrons_per_atom": 2.7, "centre_eV": -3.38, "lower_mark_eV": -6.6, "upper_mark_eV": -0.7}, "Si 3p": {"electrons_per_atom": 2.6, "centre_eV": -4.23, "lower_mark_eV": -9.4, "upper_mark_eV": -1.2}}, "states_at_the_fermi_level_per_eV_per_atom": 0.38, "mean_states_per_eV_per_atom_in_ranges_from_the_fermi_level": {"−1.5 to 0 eV": 0.48, "−0.3 to 0 eV": 0.41, "0 to 0.3 eV": 0.35, "0 to 1.5 eV": 0.35}, "shares_at_the_fermi_level_percent": {"Ge 4p": 35, "La 5d": 24, "Pd 4d": 18, "Ge 4s": 6, "La 4f": 5, "Si 3p": 4, "the rest": 8}, "states_at_the_fermi_level_per_eV_per_atom_of_its_element": {"La 5d": 0.46, "La 4f": 0.092, "Pd 4d": 0.22, "Ge 4s": 0.053, "Ge 4p": 0.34, "Si 3p": 0.16}}, "ground_state": {"method": "r²SCAN", "program": "our DFT code", "energy_above_hull_meV_per_atom": 73, "magnetic_order": "none"}, "notes_on_the_results": {"notes": ["Within 1.5 eV of the Fermi level the density of states, per eV and atom and averaged over about 0.1 eV, is highest (0.65) at the upper end of that range. Within 1.5 eV of the Fermi level it is lowest (0.24) at +0.60 eV."]}, "run_times": {"this_property": ["Our DFT code, r²SCAN single point with density of states (10 atoms, 256 k-points, 1,575-point k-mesh for the density of states): 37 s on 16 vCPUs (AMD EPYC)."]}}